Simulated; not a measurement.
{"formula": "InSi23", "space_group": "Pm-3n", "property": "band gap", "method": {"name": "HSE06, without phonons or spin–orbit coupling", "program": "dft", "known_error": "In our tests HSE06 closed several narrow gaps, of up to 0.3 eV, and an optical one of 0.75 eV. A zero can also be false where the real crystal has a lower symmetry."}, "structure": {"cell": {"a": 10.21}, "sites": [["In", "2a", 0, 0, 0], ["Si", "6c", 0.25, 0, 0.5], ["Si", "16i", 0.1836, 0.1836, 0.1836], ["Si", "24k", 0, 0.3083, 0.1173]], "relaxed_in": "r²SCAN", "starting_structure": "a calculated one from the Alexandria database"}, "values": {"band_gap_eV": 0.0, "band_gap_with_spin_orbit_eV": null}, "ground_state": {"method": "r²SCAN", "program": "dft", "energy_above_hull_meV_per_atom": 118, "band_gap_eV": 0.0, "magnetic_order": "none"}, "notes_on_the_results": {"notes": ["HSE06 with spin–orbit coupling wasn't run, since so plain a metal would have no gap with it either.", "The remaining notes are on the crystal's structure and ground state.", "The ground state's Fermi level lies about 0.3 eV above a gap of about 1.0 eV, with 2 electrons between them for every 48 atoms."]}, "run_times": {"this_property": ["HSE06 single point with band energies (48 atoms, 3×3×3 k-mesh, bands at 4 k-points): 5.7 min on 32 vCPUs (AMD EPYC)."]}}